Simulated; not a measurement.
{"formula": "Ag4TiS4", "space_group": "I-42m", "property": "piezoelectric response", "method": {"name": "r²SCAN, from the Berry phases and stresses of strained cells, the Born charges and the vibrations at Γ, at 0 K", "program": "dft", "known_error": "In our tests of r²SCAN on three crystals like wurtzite, d₃₃ was 2 to 20% from the measured one, and a soft crystal's coefficients, or those whose electrons' and atoms' parts largely cancel, can be much further off."}, "notes": ["The remaining notes are on the crystal's structure and ground state.", "r²SCAN puts Cu's and Ag's filled d levels too high, so such a compound's gap is typically 0.6 to 1.1 eV too narrow, and can close."], "values": {"largest_longitudinal_e_C_per_m2": null, "largest_longitudinal_d_pC_per_N": null, "largest_shear_d_pC_per_N": null, "size_of_hydrostatic_d_pC_per_N": null, "largest_longitudinal_g_mV_m_per_N": null, "largest_thickness_coupling_k2_percent": null, "largest_shear_thickness_coupling_k2_percent": null, "largest_clamped_film_e31f_C_per_m2": null, "largest_harvesting_figure_GPa": null, "e_C_per_m2": null, "d_pC_per_N": null}, "structure": {"cell": {"a": 6.045, "c": 10.713}, "sites": [["Ag", "4c", 0, 0.5, 0], ["Ag", "4e", 0, 0, 0.2984], ["Ti", "2a", 0, 0, 0], ["S", "8i", 0.2179, 0.2179, 0.1268]], "relaxed_in": "r²SCAN", "starting_structure": "a calculated one, made by putting other elements into a structure from the Materials Project or the Crystallography Open Database and relaxing it with the learned potential PET-OMat"}, "ground_state": {"method": "r²SCAN", "program": "dft", "energy_above_hull_meV_per_atom": 7, "magnetic_order": "none"}, "notes_on_the_results": {"notes": ["No reliable coefficients were found. A vibration at Γ is imaginary, at 21i cm⁻¹, so in r²SCAN the crystal would distort, unless zero-point motion or heat holds it. The response to a strain is given only at a minimum. That vibration's kinetic energy is 90% Ag and 10% S. Moving the atoms along the vibration at 21i cm⁻¹ would lower the space group to Cm or C2, or further, depending on how its components are combined."]}, "run_times": {"this_property": ["r²SCAN DFPT Γ-point phonons, permittivity and Born charges with their ground state (9 atoms, 75 k-points, further k-points of its own for the field's response): 36 s on 16 vCPUs (Intel Xeon).", "r²SCAN DFPT Γ-point phonons with their ground state (9 atoms, 288 k-points): 70 s on 16 vCPUs (Intel Xeon).", "Together these used 28 vCPU-minutes."]}}